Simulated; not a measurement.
{"formula": "DyRu4B4", "space_group": "I4_1/acd", "property": "relaxed structure and formation energy", "method": {"name": "r²SCAN", "program": "our DFT code", "known_error": "On compounds of trivalent lanthanides with 4f in the core in our tests, it missed measured volumes by 1.5% and five formation enthalpies by 0.1 eV per atom on average. Its competing phases and elements may have used any of our builds. Put on one zero, their energies agreed within 0.13 meV per atom in nine of ten, but about one magnetic run in fifty ended in another state."}, "notes": ["A learned potential took the relaxation's first steps, and DFT finished it. No distortion of lower symmetry was looked for, except any that an order of spins or orbitals brings, so the crystal may be unstable against one.", "The hull is built from a list of measured and predicted phases of these elements, in the same method. Most of those were relaxed by a learned potential and then loosely by DFT, which in a few left the potential's cell as it was.", "The states at the Fermi level are averaged over about 0.1 eV.", "Dy is calculated as trivalent, with its 4f electrons held in the core, so their moment and levels are left out. Its PAW file is pslibrary's, regenerated with an added f projector that was set by agreement with VASP.", "Holding 4f in the core leaves false steps in formation energy from one lanthanide to the next. The energy above the hull mostly cancels these steps. A frozen 4f shell overstates the lanthanides' contraction."], "structure": {"origin_choice": 2, "cell": {"a": 7.441, "c": 14.978}, "sites": [["Dy", "8b", 0, 0.25, 0.125], ["Ru", "32g", 0.1153, 0.1018, 0.4366], ["B", "32g", 0.1411, 0.0828, 0.2936]], "relaxed_in": "r²SCAN", "before_relaxation": {"source": "a calculated one from the Materials Project", "space_group": "I4_1/acd", "origin_choice": 2, "cell": {"a": 7.496, "c": 15.063}, "sites": [["Dy", "8b", 0, 0.25, 0.125], ["Ru", "32g", 0.1156, 0.1012, 0.4367], ["B", "32g", 0.1401, 0.083, 0.2928]]}}, "values": {"formation_energy_eV_per_atom": -0.543, "energy_above_hull_meV_per_atom": 0, "band_gap_eV": 0.0, "states_at_fermi_level_per_eV_per_atom": 0.77, "unenhanced_sommerfeld_coefficient_mJ_per_K2_per_mol_of_atoms": 1.81, "density_g_per_cm3": 9.77, "volume_Å3_per_atom": 11.52, "magnetic_order_without_4f_moments": "none", "dimensions_of_bonding": 3, "is_polar": false, "nearest_neighbours_Å": {"B–B": 1.8, "Ru–B": 2.12, "Dy–Ru": 2.91}, "neighbours": {"Dy": "12 Ru (4 at 2.91, 4 at 3.15 and 4 at 3.20 Å) and 12 B (4 at 2.95, 4 at 3.00 and 4 at 3.19 Å)", "Ru": "5 B at 2.12 to 2.28 Å, 6 Ru at 2.70 to 3.10 Å and 3 Dy (1 at 2.91, 1 at 3.15 and 1 at 3.20 Å)", "B": "1 B at 1.80 Å, 5 Ru at 2.12 to 2.28 Å and 3 Dy (1 at 2.95, 1 at 3.00 and 1 at 3.19 Å)"}, "lowest_mixture_of_other_formulas": [{"formula": "DyRu2B2", "space_group": "Fddd", "share_of_atoms": 0.556, "formation_energy_eV_per_atom": -0.627, "structure_is_by_analogy": true}, {"formula": "RuB", "space_group": "P-6m2", "share_of_atoms": 0.444, "formation_energy_eV_per_atom": -0.356, "structure_is_by_analogy": true}], "energy_above_that_mixture_meV_per_atom": -37}, "notes_on_the_results": {"notes": ["The formation energy is relative to hcp Dy (taken without spin, though weak 5d moments would lower that metal by about 20 meV per atom in r²SCAN with 4f frozen), hcp Ru and α-rhombohedral B.", "Another structure of this formula, one built by analogy with a form of LaRu₄B₄, in space group P4_2/n, lies 14 meV per atom above the crystal.", "The relaxed crystal is itself among the listed phases, one from the Materials Project, and the Materials Project or the COD lists a sample in its space group.", "No lower state came from starting with parallel or opposed spins."]}, "run_times": {"relaxation_and_ground_state": ["The learned potential PET-OMat, first guess at the structure, which DFT may not use (36 atoms): 10 s on 4 vCPUs (AMD EPYC).", "Our DFT code, r²SCAN single point, 2 runs (36 atoms): 21 s (75 k-points, light settings) and 33 s (3×3×3 k-mesh, spin-polarised) on 4 vCPUs (AMD EPYC).", "Our DFT code, r²SCAN single point, 11 runs: from 10 s (36 atoms, 75 k-points, spin-polarised, light settings) to 71 s (72 atoms, 64 k-points, spin-polarised, light settings) on 16 vCPUs (AMD EPYC), summing to 3.9 min.", "Our DFT code, r²SCAN relaxation (36 atoms, 5×5×5 k-mesh, 5 steps): 15 s on 16 vCPUs (AMD EPYC).", "Our DFT code, r²SCAN single point with band energies (36 atoms, 147 k-points, bands at 70 k-points): 29 s on 16 vCPUs (AMD EPYC).", "Together these used 79 vCPU-minutes."]}}